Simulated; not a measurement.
{"formula": "Sn3N4", "space_group": "Fd-3m", "property": "point defect", "of": {"defect": "Nb on Sn's site", "site": ["Sn", "8a", 0.125, 0.125, 0.125]}, "method": {"name": "DD-RSH-CAM supercell at one k-point, with the atoms held where r²SCAN left them after a search in PBEsol, and corrected for its size", "program": "VASP 6.6.1, with our DFT code for the band gap and the permittivities, and pydefect 0.10.1 for the correction", "known_error": "Seventeen donors' levels were 0.19 eV from measured ones on average, but the six deeper than 0.1 eV were 0.4 off and the worst 1.7."}, "notes": ["Only the nearest neighbours are listed, so longer bonds may be left out.", "A shallow level's depth isn't the hybrid's own, since the model takes its mass and permittivity from the study in r²SCAN."], "caution": "Some of these results are doubtful; see the notes after them.", "structure": {"origin_choice": 2, "cell": {"a": 9.037}, "sites": [["Sn", "8a", 0.125, 0.125, 0.125], ["Sn", "16d", 0.5, 0.5, 0.5], ["N", "32e", 0.259, 0.259, 0.259]], "relaxed_in": "r²SCAN", "starting_structure": "a calculated one from the Materials Project"}, "values": {"host_band_gap_eV": 1.66, "stable_charges": [1, 0], "transition_levels": [{"charges": "+1/0", "above_valence_band_eV": 1.66, "below_conduction_band_eV": 0.0, "kind": "shallow donor"}]}, "ground_state": {"method": "r²SCAN", "program": "our DFT code", "energy_above_hull_meV_per_atom": 89, "magnetic_order": "none"}, "notes_on_the_results": {"notes": ["Charges from +1 to −1 were calculated, in a supercell of 84 atoms whose images lie 11.1 Å apart. There, at one mean-value k-point, away from Γ, VASP relaxed ten defect structures with PBEsol, and then, with r²SCAN, the best at each charge that the defect held. A relaxation stops, often at its first step in the second functional, once it is predicted to gain under 4 meV more in the first or 8 meV in the second, and that gain is counted. One that runs out of steps may have up to 50 meV left. The size correction (after Kumagai and Oba) uses a static permittivity of 15.4. Of two sites it is on the one that is lowest at a charge of +1, by 0.73 eV in PBEsol. Its other charges were started only there, and on another site its levels may differ.", "VASP then ran DD-RSH-CAM on two of the defect's structures and on the perfect cell, with the atoms held. Those are the states that were stable in r²SCAN or might become so, with any other spin that lay lowest in PBEsol but that neither of the two could hold, and the hybrid hasn't tested any other charge. The valence-band top is the perfect cell's highest level, moved by r²SCAN's step from its k-point to the true top, and the gap of 1.7 eV is DD-RSH-CAM's by our DFT code. These values leave out spin–orbit coupling, which hardly changes the ground state's gap. DD-RSH-CAM's share of exact exchange falls from 100% at short range to 14% at long range, which is the inverse of the crystal's electronic permittivity, and is half way between at 0.3 Å.", "As the Fermi level rises through the gap, the defect's charge goes from +1 to 0. (+1/0) is shallow: no deeper state of its electron was found, and a hydrogen-like model with a calculated band mass of 0.13 free-electron masses binds it by under 0.01 eV. No negative state was found to be stable in the gap.", "Counting from the valence-band top, the study from r²SCAN's energies, in HSE06's gap of 1.6 eV, has (+1/0) shallow, under 0.01 eV from the conduction-band bottom by a hydrogen-like model.", "At a charge of +1, it has 4 N at 2.00 Å, where Sn had 4 N at 2.10 Å.", "In DD-RSH-CAM some of the charge is in a band at a charge of 0, so that state is left out.", "Where Nb has a partly filled d or f shell, its levels are less sure, since its structures and spins come from semilocal functionals, and a hybrid too can misplace such a shell. At a charge of −1 the extra electrons spread widely from each of the search's usual starting structures that settled in PBEsol, whose conduction band lies too low. So three distorted starting structures were relaxed again at a k-point where that band lies 0.99 eV higher. None gave a settled structure with those electrons localised in the gap. A DX centre isn't ruled out.", "These further numbers aren't settled. A state at a charge of 0 isn't counted, since some of the charge is in a band. If it is counted, then by DD-RSH-CAM's own states, at +1 and 0, (+1/0) lies 1.02 eV inside the conduction band. The energy of so spread an electron depends on the cell. At its one k-point, the perfect crystal's lowest empty level lies 1.39 eV above the conduction-band bottom, and the electron gains up to 0.24 eV by exchange with itself.", "The remaining notes are on the crystal's structure and ground state.", "At its size, the gap in r²SCAN is typically 20 to 40% too narrow, by our tests, and can be under half the real one."]}, "run_times": {"this_property": ["Our DFT code, r²SCAN DFPT permittivity and Born charges with their ground state (14 atoms, 5×5×5 k-mesh, 7×7×7 k-mesh for the density and further k-points of its own for the field's response): 28 s on 4 vCPUs (AMD EPYC 9R05).", "Our DFT code, RPA@r²SCAN dielectric matrix at one q-point with its ground state (14 atoms, 4 k-points, 770 empty bands, 150 eV screening cutoff): 9 s on 16 vCPUs (Intel Xeon).", "Our DFT code, DD-RSH-CAM single point (14 atoms, 5×5×5 k-mesh): 25 s on 16 vCPUs (AMD EPYC).", "Our DFT code, DD-RSH-CAM's screened stand-in single point with band energies (14 atoms, 5×5×5 k-mesh, bands at 1 k-point): 39 s on 16 vCPUs (AMD EPYC).", "Our DFT code, HSE06 single point with band energies (14 atoms, 5×5×5 k-mesh, bands at 1 k-point): 50 s on 16 vCPUs (AMD EPYC).", "Our DFT code, r²SCAN single point with band energies (14 atoms, 5×5×5 k-mesh, bands at 4 k-points): 6 s on 4 vCPUs (AMD EPYC).", "Our DFT code, r²SCAN DFPT Γ-point phonons, permittivity and Born charges with their ground state (14 atoms, 5×5×5 k-mesh, 7×7×7 k-mesh for the density and further k-points of its own for the field's response): 85 s on 4 vCPUs (AMD EPYC 9R45).", "pydefect, finite-size charge corrections, 11 runs: 2 to 3 s each on 4 vCPUs, summing to 24 s.", "Its runs, timed or not, include those on the perfect crystal, and the semilocal search for the defect's structures."]}}